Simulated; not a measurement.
{"material": "amorphous Ti₀.₉Sn₀.₁O₂ on 3C-SiC", "family": "amorphous insulators on silicon, germanium and other cubic channels", "design": {"channel": "3C-SiC", "host": "Ti", "guest": "Sn", "share": 0.1, "nitrogen": 0}, "what": "one periodic stack of amorphous Ti₀.₉Sn₀.₁O₂ and 3C-SiC(001), with two interfaces", "formula": "Sn3Ti25C60O76Si70", "method": "A stack is periodic, with two abrupt interfaces on 3C-SiC(001), and has no native oxide, interlayer, hydrogen or fixed charge. Both of the channel's faces end in Si. The insulator has just enough extra anions to take the electrons of the faces' cut bonds. The insulator was melted and quenched between the faces by the learned potential PET-MAD, with every mass set to 25 u, under restraints that keep the channel whole, its back bonds free of anions, the anions apart and the film unpolarised. Then r²SCAN relaxed it for up to about eight steps at one k-point, with the channel's inner planes held, and lined up the two sides by the potentials at their atoms. The insulator's edges are medians over 6 cells of the glass alone, which PET-MAD quenched and r²SCAN relaxed. They are from PBE0 with 1/ε∞ of exact exchange, in one snapshot of PET-MAD's zero-point and 300 K vibrations. The channel's edges are HSE06's at r²SCAN's lattice, with the valence edge raised as spin–orbit coupling raises r²SCAN's. The code is our DFT code, but for the channel's lattice and spin–orbit shift and the glass's ε∞, which are VASP's.", "check_against_measurements": {"summary": "This method failed its check, against internal photoemission from one group on 12 channels and photoemission from seven groups on silicon. Between channels, a change in the insulator's conduction edge over the channel's valence edge was 0.68 eV off (root mean square), where 0.5 was allowed and predicting no change gives 0.70. A change of insulator was 0.69 eV off for electrons, against 0.64, and 0.87 for holes, against 0.92. Without silica, both were about twice as far off as predicting no change. Against internal photoemission, the conduction edges of insulators other than silica lay 0.5 eV too low on silicon, on average, and 0.5 eV too high on germanium. Barriers for holes were 0.7 eV too high on average, and Al₂O₃'s and HfO₂'s on silicon 0.9 to 2.3 eV too high. Nine of the alloy channels weren't compared, SiGe among them. The channel's gap, which the barrier for electrons subtracts, is unchecked, as are the density, the permittivity and the bonds.", "properties": {}}, "caveats": ["The potential feels no long-range field, and it sets where the ions near the interface end up, and so the interface's dipole. Melting eight pairs again in r²SCAN moved their mean barriers by up to 0.7 eV, and the standard errors leave that out.", "A stack has a gap if r²SCAN gives it over 0.3 eV at its one k-point. The others are averaged in, and the mean is unsound if they are the majority.", "By our own rule, a cell is partly crystallised if its cations' strongest Bragg peak is over half a perfect crystal's. Glassy ones have 0.15 to 0.4 of it, and some lie between.", "The hybrid's gaps of these glasses can miss those of real films by about 2 eV either way. Silica's is 9.9 eV against a measured 8.9 (Afanas'ev and Stesmans, 2000)."], "this_stack": {"electron_barrier_ev": 0.745, "hole_barrier_ev": 1.724, "r2scan_gap_at_one_k_point_ev": 2.001}, "mean_of_all_stacks": {"electron_barrier_ev": 0.736, "hole_barrier_ev": 1.734, "percent_with_a_gap": 60.0}, "partly_crystallised": false, "strongest_bragg_peak_of_the_cations": 0.327, "mean_atom_of_the_channel_faces": {"bonds_to_insulator_anions": 2.0, "bonds_to_insulator_cations": 0.0, "bonds_along_the_face": 0.0, "share_with_under_four_bonds": 0.0}, "largest_force_left_ev_angstrom": 0.09, "quench_ps": 14.4, "structure_from_learned_potential": {"lattice_angstrom": [[8.708, 4.354, 0.0], [-4.354, 8.708, 0.0], [0.0, 0.0, 29.073]], "sites_fractional": [["Si", 0.9868, 0.9964, 0.4451], ["Si", 0.271, 0.0874, 0.454], ["Si", 0.1981, 0.4003, 0.4477], ["Si", 0.4815, 0.4944, 0.4452], ["Si", 0.41, 0.8033, 0.4459], ["Si", 0.7023, 0.9008, 0.4463], ["Si", 0.6246, 0.2222, 0.4569], ["Si", 0.914, 0.3054, 0.447], ["Si", 0.7643, 0.6006, 0.4506], ["Si", 0.127, 0.7081, 0.4511], ["C", 0.2491, 0.2446, 0.4139], ["C", 0.3491, 0.9541, 0.4129], ["C", 0.4481, 0.6505, 0.4093], ["C", 0.5504, 0.3471, 0.4122], ["C", 0.6471, 0.0583, 0.4157], ["C", 0.7455, 0.7497, 0.4099], ["C", 0.8491, 0.4586, 0.4143], ["C", 0.9492, 0.1519, 0.4096], ["C", 0.0505, 0.8459, 0.4116], ["C", 0.1521, 0.5533, 0.4121], ["Si", 0.101, 0.1992, 0.3739], ["Si", 0.2, 0.9, 0.3742], ["Si", 0.2985, 0.6005, 0.3732], ["Si", 0.4, 0.2949, 0.3755], ["Si", 0.4991, 0.0058, 0.376], ["Si", 0.5982, 0.6996, 0.3727], ["Si", 0.6996, 0.4008, 0.3747], ["Si", 0.7974, 0.1023, 0.3745], ["Si", 0.9004, 0.7964, 0.3743], ["Si", 0.9996, 0.5052, 0.3755], ["C", 0.15, 0.05, 0.337], ["C", 0.45, 0.15, 0.337], ["C", 0.35, 0.45, 0.337], ["C", 0.65, 0.55, 0.337], ["C", 0.55, 0.85, 0.337], ["C", 0.85, 0.95, 0.337], ["C", 0.75, 0.25, 0.337], ["C", 0.05, 0.35, 0.337], ["C", 0.95, 0.65, 0.337], ["C", 0.25, 0.75, 0.337], ["Si", 0.0, 0.0, 0.2995], ["Si", 0.3, 0.1, 0.2995], ["Si", 0.2, 0.4, 0.2995], ["Si", 0.5, 0.5, 0.2995], ["Si", 0.4, 0.8, 0.2995], ["Si", 0.7, 0.9, 0.2995], ["Si", 0.6, 0.2, 0.2995], ["Si", 0.9, 0.3, 0.2995], ["Si", 0.8, 0.6, 0.2995], ["Si", 0.1, 0.7, 0.2995], ["C", 0.25, 0.25, 0.2621], ["C", 0.35, 0.95, 0.2621], ["C", 0.45, 0.65, 0.2621], ["C", 0.55, 0.35, 0.2621], ["C", 0.65, 0.05, 0.2621], ["C", 0.75, 0.75, 0.2621], ["C", 0.85, 0.45, 0.2621], ["C", 0.95, 0.15, 0.2621], ["C", 0.05, 0.85, 0.2621], ["C", 0.15, 0.55, 0.2621], ["Si", 0.1, 0.2, 0.2246], ["Si", 0.2, 0.9, 0.2246], ["Si", 0.3, 0.6, 0.2246], ["Si", 0.4, 0.3, 0.2246], ["Si", 0.5, 1.0, 0.2246], ["Si", 0.6, 0.7, 0.2246], ["Si", 0.7, 0.4, 0.2246], ["Si", 0.8, 0.1, 0.2246], ["Si", 0.9, 0.8, 0.2246], ["Si", 1.0, 0.5, 0.2246], ["C", 0.15, 0.05, 0.1872], ["C", 0.45, 0.15, 0.1872], ["C", 0.35, 0.45, 0.1872], ["C", 0.65, 0.55, 0.1872], ["C", 0.55, 0.85, 0.1872], ["C", 0.85, 0.95, 0.1872], ["C", 0.75, 0.25, 0.1872], ["C", 0.05, 0.35, 0.1872], ["C", 0.95, 0.65, 0.1872], ["C", 0.25, 0.75, 0.1872], ["Si", 0.0, 0.0, 0.1498], ["Si", 0.3, 0.1, 0.1498], ["Si", 0.2, 0.4, 0.1498], ["Si", 0.5, 0.5, 0.1498], ["Si", 0.4, 0.8, 0.1498], ["Si", 0.7, 0.9, 0.1498], ["Si", 0.6, 0.2, 0.1498], ["Si", 0.9, 0.3, 0.1498], ["Si", 0.8, 0.6, 0.1498], ["Si", 0.1, 0.7, 0.1498], ["C", 0.25, 0.25, 0.1123], ["C", 0.35, 0.95, 0.1123], ["C", 0.45, 0.65, 0.1123], ["C", 0.55, 0.35, 0.1123], ["C", 0.65, 0.05, 0.1123], ["C", 0.75, 0.75, 0.1123], ["C", 0.85, 0.45, 0.1123], ["C", 0.95, 0.15, 0.1123], ["C", 0.05, 0.85, 0.1123], ["C", 0.15, 0.55, 0.1123], ["Si", 0.1008, 0.1999, 0.0761], ["Si", 0.1994, 0.9003, 0.0758], ["Si", 0.2939, 0.5996, 0.0736], ["Si", 0.3985, 0.3007, 0.0738], ["Si", 0.5057, 0.001, 0.0735], ["Si", 0.6008, 0.7015, 0.0755], ["Si", 0.6977, 0.3995, 0.0756], ["Si", 0.7944, 0.0997, 0.0737], ["Si", 0.8994, 0.8001, 0.0755], ["Si", 0.0041, 0.4997, 0.0747], ["C", 0.1511, 0.0505, 0.0394], ["C", 0.4566, 0.1512, 0.0357], ["C", 0.3381, 0.4503, 0.0343], ["C", 0.6473, 0.5506, 0.0399], ["C", 0.5559, 0.8492, 0.0354], ["C", 0.8462, 0.948, 0.0371], ["C", 0.7423, 0.2513, 0.036], ["C", 0.0511, 0.3467, 0.038], ["C", 0.9528, 0.6502, 0.038], ["C", 0.2456, 0.7528, 0.0366], ["Si", 0.9952, 0.014, 0.0037], ["Si", 0.3068, 0.0853, 0.0031], ["Si", 0.1954, 0.3633, 0.9946], ["Si", 0.4921, 0.5167, 0.0031], ["Si", 0.4, 0.8003, 0.0016], ["Si", 0.7147, 0.87, 0.9958], ["Si", 0.5891, 0.2334, 0.9942], ["Si", 0.8975, 0.3011, 0.0034], ["Si", 0.803, 0.5848, 0.004], ["Si", 0.0874, 0.7297, 0.9994], ["Ti", 0.2524, 0.6227, 0.6543], ["O", 0.7526, 0.5889, 0.6464], ["O", 0.9355, 0.3468, 0.6195], ["O", 0.119, 0.0424, 0.4744], ["O", 0.2131, 0.2941, 0.859], ["Ti", 0.8204, 0.272, 0.6641], ["O", 0.6612, 0.5394, 0.8595], ["O", 0.726, 0.8203, 0.8115], ["O", 0.2049, 0.9901, 0.8366], ["O", 0.446, 0.9961, 0.8018], ["Ti", 0.6132, 0.7126, 0.8437], ["O", 0.0288, 0.1209, 0.8946], ["O", 0.9506, 0.6082, 0.5835], ["O", 0.8532, 0.5174, 0.7867], ["O", 0.5468, 0.8387, 0.8858], ["O", 0.0423, 0.8784, 0.9749], ["O", 0.1572, 0.2672, 0.6849], ["O", 0.8226, 0.873, 0.7341], ["O", 0.6018, 0.8617, 0.6548], ["O", 0.2532, 0.824, 0.6321], ["O", 0.0738, 0.1025, 0.6197], ["O", 0.2528, 0.2666, 0.575], ["Ti", 0.3752, 0.8808, 0.8546], ["O", 0.1688, 0.4888, 0.6254], ["O", 0.31, 0.5289, 0.7064], ["O", 0.9451, 0.157, 0.9775], ["Ti", 0.9936, 0.807, 0.7181], ["Ti", 0.9306, 0.5464, 0.6417], ["Ti", 0.741, 0.9572, 0.6786], ["Ti", 0.5811, 0.5133, 0.6243], ["O", 0.6934, 0.1255, 0.6461], ["Ti", 0.0228, 0.9974, 0.8503], ["O", 0.4095, 0.3195, 0.7889], ["Ti", 0.0733, 0.5299, 0.7914], ["O", 0.7815, 0.2568, 0.476], ["O", 0.2643, 0.2196, 0.9738], ["Sn", 0.0579, 0.1491, 0.7359], ["O", 0.5596, 0.8423, 0.4754], ["Sn", 0.4101, 0.9977, 0.7341], ["O", 0.3486, 0.096, 0.502], ["Sn", 0.3373, 0.1664, 0.8272], ["O", 0.421, 0.2783, 0.6992], ["O", 0.0555, 0.3524, 0.4748], ["Ti", 0.626, 0.7297, 0.539], ["O", 0.4399, 0.6285, 0.636], ["Ti", 0.7686, 0.4119, 0.8299], ["O", 0.548, 0.246, 0.505], ["Ti", 0.075, 0.9236, 0.625], ["Ti", 0.2947, 0.3501, 0.7402], ["O", 0.7939, 0.6804, 0.4983], ["O", 0.7597, 0.7179, 0.9742], ["O", 0.7098, 0.9472, 0.9475], ["O", 0.6248, 0.0261, 0.7365], ["Ti", 0.7444, 0.9899, 0.7868], ["Ti", 0.4405, 0.8861, 0.6201], ["O", 0.4659, 0.0725, 0.5921], ["Ti", 0.9314, 0.743, 0.5438], ["O", 0.1157, 0.3959, 0.9465], ["O", 0.708, 0.067, 0.8473], ["Ti", 0.4149, 0.201, 0.551], ["Ti", 0.7208, 0.4538, 0.7367], ["O", 0.4453, 0.7272, 0.8155], ["O", 0.0397, 0.6724, 0.495], ["O", 0.2565, 0.1337, 0.7582], ["O", 0.2753, 0.7576, 0.4746], ["O", 0.5405, 0.3849, 0.9742], ["O", 0.4464, 0.6575, 0.9744], ["O", 0.7581, 0.8201, 0.5651], ["O", 0.1053, 0.6433, 0.953], ["O", 0.0425, 0.8777, 0.5666], ["O", 0.8459, 0.9476, 0.4733], ["O", 0.5014, 0.3358, 0.6037], ["O", 0.5793, 0.5779, 0.7455], ["O", 0.3645, 0.798, 0.7282], ["O", 0.6152, 0.5453, 0.4735], ["O", 0.3538, 0.944, 0.9746], ["O", 0.067, 0.5447, 0.8555], ["O", 0.6093, 0.173, 0.9432], ["O", 0.6929, 0.3219, 0.7788], ["Ti", 0.5116, 0.2068, 0.6504], ["O", 0.2613, 0.7653, 0.8844], ["O", 0.8935, 0.3377, 0.8663], ["Ti", 0.094, 0.6933, 0.8925], ["O", 0.6499, 0.3634, 0.6758], ["O", 0.8759, 0.1427, 0.7054], ["O", 0.4035, 0.0389, 0.6683], ["Ti", 0.6138, 0.0343, 0.9007], ["Ti", 0.1309, 0.2863, 0.6224], ["O", 0.8833, 0.4242, 0.7009], ["O", 0.0514, 0.6728, 0.674], ["O", 0.0953, 0.3441, 0.7663], ["Ti", 0.4018, 0.639, 0.7555], ["O", 0.9021, 0.8873, 0.6528], ["O", 0.3417, 0.4498, 0.4744], ["O", 0.6163, 0.5632, 0.5671], ["O", 0.8478, 0.4431, 0.9761], ["O", 0.0461, 0.7019, 0.7672], ["Ti", 0.065, 0.308, 0.8928], ["O", 0.9405, 0.0546, 0.793], ["O", 0.1027, 0.954, 0.7106], ["O", 0.4736, 0.8141, 0.5645], ["O", 0.9801, 0.8298, 0.8735], ["O", 0.2608, 0.5395, 0.7858], ["O", 0.4234, 0.0631, 0.8831]]}, "structure_after_r2scan": {"lattice_angstrom": [[8.708, 4.354, 0.0], [-4.354, 8.708, 0.0], [0.0, 0.0, 29.073]], "sites_fractional": [["Si", 0.9878, 0.9955, 0.4457], ["Si", 0.2731, 0.084, 0.4538], ["Si", 0.1999, 0.3998, 0.4474], ["Si", 0.4838, 0.4956, 0.4455], ["Si", 0.4133, 0.8033, 0.446], ["Si", 0.7023, 0.9008, 0.4465], ["Si", 0.6271, 0.2196, 0.4552], ["Si", 0.9149, 0.3047, 0.4464], ["Si", 0.7688, 0.5981, 0.4493], ["Si", 0.1315, 0.7046, 0.4509], ["C", 0.2511, 0.2433, 0.4144], ["C", 0.3505, 0.953, 0.4126], ["C", 0.45, 0.6502, 0.4095], ["C", 0.552, 0.3481, 0.4125], ["C", 0.6483, 0.0577, 0.4152], ["C", 0.7466, 0.7491, 0.4103], ["C", 0.8502, 0.4572, 0.4135], ["C", 0.9503, 0.1506, 0.4099], ["C", 0.0509, 0.844, 0.4126], ["C", 0.1543, 0.552, 0.4115], ["Si", 0.1018, 0.1985, 0.3742], ["Si", 0.2004, 0.8993, 0.3745], ["Si", 0.3001, 0.6006, 0.3731], ["Si", 0.4008, 0.2952, 0.3757], ["Si", 0.4996, 0.0052, 0.3757], ["Si", 0.5991, 0.6996, 0.3728], ["Si", 0.7003, 0.4009, 0.3745], ["Si", 0.7986, 0.102, 0.3745], ["Si", 0.901, 0.7963, 0.3746], ["Si", 0.001, 0.5048, 0.3751], ["C", 0.15, 0.05, 0.337], ["C", 0.45, 0.15, 0.337], ["C", 0.35, 0.45, 0.337], ["C", 0.65, 0.55, 0.337], ["C", 0.55, 0.85, 0.337], ["C", 0.85, 0.95, 0.337], ["C", 0.75, 0.25, 0.337], ["C", 0.05, 0.35, 0.337], ["C", 0.95, 0.65, 0.337], ["C", 0.25, 0.75, 0.337], ["Si", 0.0, 0.0, 0.2995], ["Si", 0.3, 0.1, 0.2995], ["Si", 0.2, 0.4, 0.2995], ["Si", 0.5, 0.5, 0.2995], ["Si", 0.4, 0.8, 0.2995], ["Si", 0.7, 0.9, 0.2995], ["Si", 0.6, 0.2, 0.2995], ["Si", 0.9, 0.3, 0.2995], ["Si", 0.8, 0.6, 0.2995], ["Si", 0.1, 0.7, 0.2995], ["C", 0.25, 0.25, 0.2621], ["C", 0.35, 0.95, 0.2621], ["C", 0.45, 0.65, 0.2621], ["C", 0.55, 0.35, 0.2621], ["C", 0.65, 0.05, 0.2621], ["C", 0.75, 0.75, 0.2621], ["C", 0.85, 0.45, 0.2621], ["C", 0.95, 0.15, 0.2621], ["C", 0.05, 0.85, 0.2621], ["C", 0.15, 0.55, 0.2621], ["Si", 0.1, 0.2, 0.2246], ["Si", 0.2, 0.9, 0.2246], ["Si", 0.3, 0.6, 0.2246], ["Si", 0.4, 0.3, 0.2246], ["Si", 0.5, 1.0, 0.2246], ["Si", 0.6, 0.7, 0.2246], ["Si", 0.7, 0.4, 0.2246], ["Si", 0.8, 0.1, 0.2246], ["Si", 0.9, 0.8, 0.2246], ["Si", 1.0, 0.5, 0.2246], ["C", 0.15, 0.05, 0.1872], ["C", 0.45, 0.15, 0.1872], ["C", 0.35, 0.45, 0.1872], ["C", 0.65, 0.55, 0.1872], ["C", 0.55, 0.85, 0.1872], ["C", 0.85, 0.95, 0.1872], ["C", 0.75, 0.25, 0.1872], ["C", 0.05, 0.35, 0.1872], ["C", 0.95, 0.65, 0.1872], ["C", 0.25, 0.75, 0.1872], ["Si", 0.0, 0.0, 0.1498], ["Si", 0.3, 0.1, 0.1498], ["Si", 0.2, 0.4, 0.1498], ["Si", 0.5, 0.5, 0.1498], ["Si", 0.4, 0.8, 0.1498], ["Si", 0.7, 0.9, 0.1498], ["Si", 0.6, 0.2, 0.1498], ["Si", 0.9, 0.3, 0.1498], ["Si", 0.8, 0.6, 0.1498], ["Si", 0.1, 0.7, 0.1498], ["C", 0.25, 0.25, 0.1123], ["C", 0.35, 0.95, 0.1123], ["C", 0.45, 0.65, 0.1123], ["C", 0.55, 0.35, 0.1123], ["C", 0.65, 0.05, 0.1123], ["C", 0.75, 0.75, 0.1123], ["C", 0.85, 0.45, 0.1123], ["C", 0.95, 0.15, 0.1123], ["C", 0.05, 0.85, 0.1123], ["C", 0.15, 0.55, 0.1123], ["Si", 0.1011, 0.1996, 0.0758], ["Si", 0.1995, 0.9005, 0.0759], ["Si", 0.2946, 0.5993, 0.0738], ["Si", 0.3989, 0.3, 0.0735], ["Si", 0.5059, 0.0007, 0.0735], ["Si", 0.6012, 0.7007, 0.0755], ["Si", 0.6978, 0.3988, 0.0754], ["Si", 0.7951, 0.0992, 0.0739], ["Si", 0.9003, 0.7993, 0.0756], ["Si", 0.0044, 0.4992, 0.0746], ["C", 0.1514, 0.05, 0.0392], ["C", 0.4574, 0.15, 0.0353], ["C", 0.3384, 0.45, 0.0343], ["C", 0.6479, 0.5496, 0.0398], ["C", 0.5567, 0.849, 0.0355], ["C", 0.8478, 0.9475, 0.0379], ["C", 0.7431, 0.2504, 0.0359], ["C", 0.0518, 0.3467, 0.0376], ["C", 0.9538, 0.6494, 0.0377], ["C", 0.2473, 0.7532, 0.0375], ["Si", 0.9958, 0.0118, 0.0037], ["Si", 0.3067, 0.0846, 0.0031], ["Si", 0.1968, 0.3639, 0.9947], ["Si", 0.4929, 0.5149, 0.0033], ["Si", 0.4008, 0.7995, 0.0023], ["Si", 0.7173, 0.869, 0.9975], ["Si", 0.5912, 0.232, 0.9941], ["Si", 0.8981, 0.2999, 0.0033], ["Si", 0.8033, 0.5844, 0.0041], ["Si", 0.0914, 0.7284, 0.0003], ["Ti", 0.283, 0.585, 0.6588], ["O", 0.7848, 0.5497, 0.6481], ["O", 0.9678, 0.2973, 0.6209], ["O", 0.1207, 0.0419, 0.4749], ["O", 0.2419, 0.2748, 0.8607], ["Ti", 0.8528, 0.2333, 0.667], ["O", 0.6968, 0.5206, 0.8624], ["O", 0.7688, 0.8014, 0.8183], ["O", 0.2325, 0.9709, 0.8385], ["O", 0.4716, 0.9701, 0.8037], ["Ti", 0.6524, 0.6973, 0.8505], ["O", 0.0599, 0.1011, 0.8981], ["O", 0.9728, 0.5508, 0.5819], ["O", 0.8742, 0.4918, 0.7852], ["O", 0.5729, 0.8275, 0.8896], ["O", 0.042, 0.8744, 0.9757], ["O", 0.1781, 0.2272, 0.6883], ["O", 0.8487, 0.8375, 0.7371], ["O", 0.6258, 0.8244, 0.6566], ["O", 0.291, 0.7843, 0.6364], ["O", 0.1273, 0.055, 0.6218], ["O", 0.2809, 0.2478, 0.5771], ["Ti", 0.4077, 0.8589, 0.856], ["O", 0.189, 0.4497, 0.6333], ["O", 0.3156, 0.5018, 0.7159], ["O", 0.9463, 0.1554, 0.9775], ["Ti", 0.0181, 0.7715, 0.7205], ["Ti", 0.9651, 0.5073, 0.6423], ["Ti", 0.7671, 0.9198, 0.6819], ["Ti", 0.6165, 0.4693, 0.6255], ["O", 0.726, 0.0861, 0.6476], ["Ti", 0.0537, 0.9749, 0.8549], ["O", 0.4311, 0.293, 0.7855], ["Ti", 0.1149, 0.4961, 0.7948], ["O", 0.7818, 0.2578, 0.4753], ["O", 0.2648, 0.2192, 0.9738], ["Sn", 0.0853, 0.1133, 0.7402], ["O", 0.5619, 0.8418, 0.4754], ["Sn", 0.4412, 0.9589, 0.7362], ["O", 0.3535, 0.0817, 0.5021], ["Sn", 0.3606, 0.1455, 0.8267], ["O", 0.4428, 0.2615, 0.6911], ["O", 0.0564, 0.3519, 0.4739], ["Ti", 0.6486, 0.6918, 0.5406], ["O", 0.4649, 0.5637, 0.6414], ["Ti", 0.7956, 0.39, 0.83], ["O", 0.551, 0.2355, 0.5041], ["Ti", 0.1076, 0.8757, 0.6295], ["Ti", 0.3231, 0.3088, 0.7342], ["O", 0.8128, 0.6637, 0.498], ["O", 0.7583, 0.7174, 0.9745], ["O", 0.7232, 0.9508, 0.9499], ["O", 0.6526, 0.9929, 0.739], ["Ti", 0.7749, 0.9682, 0.7904], ["Ti", 0.4699, 0.8605, 0.6213], ["O", 0.4891, 0.0406, 0.592], ["Ti", 0.952, 0.6992, 0.5469], ["O", 0.1208, 0.3944, 0.9452], ["O", 0.7283, 0.0539, 0.8468], ["Ti", 0.4343, 0.1738, 0.5503], ["Ti", 0.7499, 0.4242, 0.7375], ["O", 0.4931, 0.7075, 0.8181], ["O", 0.0569, 0.654, 0.4961], ["O", 0.2886, 0.099, 0.7576], ["O", 0.278, 0.7583, 0.4744], ["O", 0.54, 0.3828, 0.9742], ["O", 0.4471, 0.6565, 0.9752], ["O", 0.7826, 0.7758, 0.5696], ["O", 0.1276, 0.6411, 0.9551], ["O", 0.0685, 0.8256, 0.5727], ["O", 0.8461, 0.9468, 0.4735], ["O", 0.5447, 0.294, 0.6013], ["O", 0.6007, 0.5397, 0.7458], ["O", 0.3938, 0.7621, 0.7322], ["O", 0.6176, 0.5484, 0.4747], ["O", 0.3536, 0.9426, 0.9749], ["O", 0.0804, 0.5136, 0.8584], ["O", 0.6182, 0.1742, 0.9424], ["O", 0.7172, 0.2955, 0.78], ["Ti", 0.5472, 0.1687, 0.6484], ["O", 0.2927, 0.735, 0.8816], ["O", 0.9207, 0.3013, 0.8622], ["Ti", 0.1257, 0.6652, 0.8933], ["O", 0.681, 0.3228, 0.6761], ["O", 0.9018, 0.1072, 0.7104], ["O", 0.4366, 0.0099, 0.6711], ["Ti", 0.6332, 0.0312, 0.9019], ["Ti", 0.159, 0.2428, 0.6245], ["O", 0.9157, 0.389, 0.7009], ["O", 0.0749, 0.6524, 0.6708], ["O", 0.1293, 0.3138, 0.7694], ["Ti", 0.4304, 0.6058, 0.7624], ["O", 0.9277, 0.8631, 0.6553], ["O", 0.3437, 0.4492, 0.4741], ["O", 0.6443, 0.5265, 0.5681], ["O", 0.8493, 0.4431, 0.9763], ["O", 0.0761, 0.6611, 0.7662], ["Ti", 0.0896, 0.2911, 0.8929], ["O", 0.9711, 0.0277, 0.7969], ["O", 0.129, 0.9181, 0.7147], ["O", 0.4985, 0.7746, 0.5676], ["O", 0.0139, 0.8042, 0.8764], ["O", 0.2935, 0.5328, 0.8005], ["O", 0.4468, 0.0486, 0.8832]]}, "definitions": "The barrier for holes is the channel's valence edge less the insulator's, and that for electrons is the insulator's conduction edge less the channel's. By our own rule, the glass's valence edge passes over one filled level for every 20 anions, which in oxides usually puts it 0.2 to 0.7 eV under the highest, and with nitrogen can put it further. Its conduction edge passes over up to as many empty levels that are spread over fewer than ten atoms.", "run_times": ["r²SCAN and HSE06 on the channel's crystal in our DFT code (8 atoms): 9 s on 16 vCPUs (AMD EPYC).", "melt, quench and vibrations of the glass with PET-MAD, 6 runs (105 atoms): 926 to 996 s each on 4 vCPUs (Intel Xeon).", "r²SCAN relaxation of the glass in our DFT code, 6 runs (105 atoms): 192 to 433 s each on 16 vCPUs (AMD EPYC).", "levels of the glass in our DFT code, once with HSE06 and twice with dielectric-dependent PBE0, 6 runs (105 atoms): 382 to 717 s each on 16 vCPUs (AMD EPYC, Intel Xeon).", "melt and quench of the insulator on the channel with PET-MAD, 10 runs (234 atoms): 547 to 1,617 s each on 16 vCPUs (AMD EPYC, Intel Xeon).", "r²SCAN relaxation of the stack in our DFT code, 10 runs (234 atoms): 91 to 349 s each on 16 vCPUs (AMD EPYC, Intel Xeon)."]}